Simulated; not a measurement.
{"formula": "CaP3", "space_group": "P-1", "property": "Seebeck coefficient against doping and temperature", "of": {"carriers": "holes"}, "method": {"name": "Boltzmann equation at a constant relaxation time, on r²SCAN's bands with spin–orbit coupling", "program": "The DFT code and BoltzTraP2 26.3.1", "known_error": "In our tests on six undoped semimetals at 300 K, it had the wrong sign in four, and missed the measured coefficients by 9 to 177 μV/K. In later tests with the DFT code on ScAs and WSi₂, whose bands overlap by over 1 eV, it had the right signs, and missed their small coefficients by up to 7 μV/K. In our tests on 18 doped crystals with gaps under 1 eV in r²SCAN, it missed 76 measured coefficients by 24 μV/K in the median, and nine in ten by under 100."}, "notes": ["BoltzTraP2 interpolated the bands from 618 k-points that symmetry leaves distinct, and misses further points near the edges by about 1 meV.", "Each mass is that of one parabolic band with as many holes and the same conductivity or Seebeck coefficient. Those are of the holes alone, and count the undoped crystal's own among them.", "The values without an axis are for grains of all orientations side by side. In so low a symmetry the axes are the conductivity's principal ones, which are found anew at each doping and temperature.", "While one sign of carrier conducts, the coefficient depends on how the relaxation time changes with energy, and not on its length. The second set of values has scattering in proportion to the density of states, which in doped crystals missed measurements by more, nearly always falling short, and sometimes had the wrong sign.", "Doping only moves the Fermi level in the static crystal's bands, which is crude at 10²¹ per cm³. Phonon drag and polarons are left out, and whether the crystal can be so doped or so heated isn't calculated."], "caution": "Some of these results are doubtful; see the notes after them.", "structure": {"cell": {"a": 5.592, "b": 5.658, "c": 5.682, "alpha": 69.72, "beta": 79.83, "gamma": 75.07}, "sites": [["Ca", "2i", 0.1775, 0.1404, 0.1447], ["P", "2i", 0.0993, 0.2999, 0.5967], ["P", "2i", 0.3729, 0.675, 0.8933], ["P", "2i", 0.4936, 0.3036, 0.4994]], "relaxed_in": "r²SCAN", "starting_structure": "a calculated one from the Materials Project"}, "values": {"net_doping_per_cm3": [1e+18, 1e+19, 1e+20, 1e+21], "seebeck_coefficient_microvolt_per_K": {"300 K": [35, 151, 90, 29], "600 K": [8, 63, 154, 56], "900 K": [-3, 23, 156, 80]}, "seebeck_coefficient_with_scattering_by_density_of_states_microvolt_per_K": {"300 K": [-91, -41, 30, 20], "600 K": [-81, -81, 6, 32], "900 K": [-78, -79, -46, 36]}, "seebeck_coefficient_by_axis_microvolt_per_K": {"best conducting": {"300 K": [103, 175, 88, 29], "600 K": [115, 156, 161, 56], "900 K": [123, 148, 192, 79]}, "second": {"300 K": [-62, 119, 97, 29], "600 K": [-100, -44, 144, 57], "900 K": [-121, -103, 104, 83]}, "third": {"300 K": [-124, -30, 94, 28], "600 K": [-125, -124, 88, 56], "900 K": [-112, -114, -42, 90]}}, "conductivity_over_relaxation_time_1e18_per_ohm_m_s": {"300 K": [0.79, 1.1, 6.5, 41], "600 K": [2.2, 2.3, 6.0, 39], "900 K": [4.1, 4.1, 6.3, 38]}, "conductivity_over_relaxation_time_by_axis_1e18_per_ohm_m_s": {"best conducting": {"300 K": [1.5, 2.6, 15, 96], "600 K": [3.5, 4.1, 14, 93], "900 K": [5.8, 6.3, 14, 88]}, "second": {"300 K": [0.5, 0.56, 3.4, 20], "600 K": [1.8, 1.6, 3.1, 20], "900 K": [3.7, 3.4, 3.5, 19]}, "third": {"300 K": [0.35, 0.24, 0.82, 5.6], "600 K": [1.3, 1.1, 0.93, 5.4], "900 K": [2.8, 2.5, 1.6, 5.4]}}, "undoped_seebeck_coefficient_microvolt_per_K": {"300 K": 11, "600 K": 2, "900 K": -6}, "undoped_seebeck_coefficient_with_scattering_by_density_of_states_microvolt_per_K": {"300 K": -92, "600 K": -81, "900 K": -78}, "undoped_seebeck_coefficient_by_axis_microvolt_per_K": {"best conducting": {"300 K": 82, "600 K": 109, "900 K": 120}, "second": {"300 K": -86, "600 K": -105, "900 K": -123}, "third": {"300 K": -127, "600 K": -125, "900 K": -112}}, "undoped_conductivity_over_relaxation_time_1e18_per_ohm_m_s": {"300 K": 0.79, "600 K": 2.2, "900 K": 4.1}, "undoped_conductivity_over_relaxation_time_by_axis_1e18_per_ohm_m_s": {"best conducting": {"300 K": 1.5, "600 K": 3.4, "900 K": 5.8}, "second": {"300 K": 0.53, "600 K": 1.8, "900 K": 3.8}, "third": {"300 K": 0.38, "600 K": 1.3, "900 K": 2.8}}, "undoped_carriers_of_each_sign_per_cm3": {"300 K": 3.3e+18, "600 K": 1.2e+19, "900 K": 2.6e+19}, "fermi_level_below_the_valence_band_top_eV": {"300 K": [-0.03, 0.0, 0.1, 0.34], "600 K": [-0.07, -0.04, 0.07, 0.34], "900 K": [-0.1, -0.08, 0.02, 0.32]}, "conductivity_mass_in_electron_masses": {"300 K": [0.31, 0.32, 0.43, 0.69], "600 K": [0.43, 0.43, 0.49, 0.72], "900 K": [0.52, 0.52, 0.55, 0.75]}, "seebeck_mass_in_electron_masses": {"300 K": [0.59, 0.6, 0.69, 0.97], "600 K": [0.71, 0.72, 0.8, 0.95], "900 K": [0.82, 0.83, 0.86, 0.93]}, "highest_power_factor_over_relaxation_time_1e10_W_per_m_K2_s": {"300 K": 5.9, "600 K": 18, "900 K": 30}, "doping_at_that_power_factor_per_cm3": {"300 K": 4e+20, "600 K": 3e+20, "900 K": 4e+20}, "seebeck_coefficient_at_that_power_factor_microvolt_per_K": {"300 K": 54, "600 K": 105, "900 K": 124}, "with_a_coefficient_of_at_least_100_microvolt_per_K": {"highest_power_factor_over_relaxation_time_1e10_W_per_m_K2_s": {"300 K": 5.3}, "doping_at_that_power_factor_per_cm3": {"300 K": 6e+19}, "seebeck_coefficient_at_that_power_factor_microvolt_per_K": {"300 K": 112}}, "gap_of_these_bands_eV": 0.01}, "ground_state": {"method": "r²SCAN", "program": "dft", "energy_above_hull_meV_per_atom": 0, "magnetic_order": "none"}, "notes_on_the_results": {"notes": ["The undoped crystal's own electrons and holes change the coefficient by 10 μV/K or more up to 10¹⁹ per cm³ at 300 K, up to 10²⁰ at 600 K and up to 10²⁰ at 900 K, and the second set's often at heavier doping and lower temperature too. Those values, of which some even have their sign reversed, hang on the gap, and on giving electrons and holes the same relaxation time. r²SCAN usually makes a gap too narrow. HSE06 gives these bands a gap of 0.33 eV.", "The bands have a gap of 0.01 eV, against a gap or overlap of under 0.05 eV without spin–orbit coupling. A narrow gap or an overlap can change much with the method, and these results with it.", "Within 0.3 eV of their top, the valence bands have maxima at a point near k = (0.03, 0.46, 0.03) (2 valleys). Here k is in the reciprocal axes of the conventional cell. Valleys with a barrier of under 15 meV between them count as one.", "If the real crystal has a gap, even HSE06 may leave it too narrow or closed, since the structure was relaxed without one, which can move the bonds that set it.", "The undoped values hang on the gap, and the coefficient above all on the assumption that electrons and holes have the same relaxation time. At 300 and 600 K the two sets disagree even in its sign, so the bands alone don't settle it.", "The highest power factor is sought among the dopings of 10¹⁷ to 10²¹ per cm³ that give the coefficient the carriers' own sign, and leave the Fermi level within 0.5 eV of the gap. At 300 K its coefficient is under 100 μV/K in size, so the carriers' own conduction of heat would leave a poor thermoelectric.", "The remaining notes are on the crystal's structure and ground state.", "The ground state's bands, in r²SCAN, touch or overlap only slightly, and that functional can close a real gap."]}, "run_times": {"this_property": ["r²SCAN+SOC single point with band energies, 3 runs (8 atoms, 120 k-points): from 19 s (bands at 127 k-points) to 40 s (bands at 261 k-points) on 16 vCPUs (AMD EPYC), summing to 92 s.", "BoltzTraP2, band interpolation and Boltzmann transport (8 atoms, 4 bands, 618 irreducible k-points): 8 s on 4 vCPUs (Intel Xeon).", "BoltzTraP2, band interpolation and search for valleys (8 atoms, 4 bands, 618 irreducible k-points): 7 s on 4 vCPUs (Intel Xeon).", "Together these used 26 vCPU-minutes."]}}